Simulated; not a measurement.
{"formula": "Ba2VO(PO4)2", "space_group": "C2/c", "property": "band gap and magnetic moments under pressure", "method": {"name": "r²SCAN+U (U = 1 eV on V), from cells of slightly less and more volume with the shape and atoms relaxed, at 0 K", "program": "dft", "known_error": "In our tests of r²SCAN on nine mostly stiff crystals without moments, the gap's dE/d ln V was on average 1.0 eV from the measured one and its dE/dP 7 meV per GPa, though a soft crystal's error per GPa can be many times that, and those tests say nothing of a magnet's slopes."}, "notes": ["The remaining notes are on the crystal's structure and ground state.", "A measured crystal that otherwise matches it is reported with a distortion to a lower symmetry, which the calculated one lacks.", "r²SCAN+U can choose the wrong magnetic order, or give one to a crystal that really has none.", "A U can give moments to a compound with one d electron that really has none, as it does the metal SrVO₃, and VO₂, whose ions really pair."], "caution": "Some of these results are doubtful; see the notes after them.", "values": {"gap_slope_with_pressure_meV_per_GPa": 12.6, "gap_slope_with_log_volume_eV": -0.7, "least_direct_gap_slope_with_log_volume_eV": -0.79, "log_moment_slope_with_log_volume": 0.09, "hydrostatic_bulk_modulus_GPa": 56.0}, "structure": {"cell": {"a": 17.633, "b": 5.483, "c": 9.453, "beta": 110.28}, "sites": [["Ba", "8f", 0.1628, 0.0183, 0.3271], ["V", "4e", 0, 0.5655, 0.25], ["P", "8f", 0.1306, 0.4688, 0.5743], ["O", "4e", 0, 0.8626, 0.25], ["O", "8f", 0.0556, 0.401, 0.4351], ["O", "8f", 0.1037, 0.4868, 0.7149], ["O", "8f", 0.1694, 0.29, 0.0582], ["O", "8f", 0.1909, 0.2572, 0.6016]], "relaxed_in": "r²SCAN+U (U = 1 eV on V)", "starting_structure": "a calculated one from the Materials Project"}, "ground_state": {"method": "r²SCAN+U", "program": "dft", "energy_above_hull_meV_per_atom": 0, "band_gap_eV": 2.3, "magnetic_order": "ferromagnetic", "kind_of_order_is_decided_in_this_method": false}, "notes_on_the_results": {"notes": ["With 2% less and more volume (steps of 0.02 in ln V), and the shape and atoms relaxed, in the same magnetic order, the pressure changes by +1.18 and −1.06 GPa, which is a bulk modulus of 56.0 GPa. Each 1% of volume changes a by 0.24%, b by 0.38% and c by 0.29%, and the angles too.", "The r²SCAN+U gap changes by +15 meV when squeezed and by −14 meV when stretched, so dE/d ln V is −0.70 eV and dE/dP is 12.6 meV per GPa.", "The least direct gap changes by +16 meV when squeezed and by −15 meV when stretched, so its dE/d ln V is −0.79 eV and its dE/dP is 14.1 meV per GPa.", "The integral of the spin density's size, which is 0.09 μB per atom, changes by −0.16% when squeezed and by +0.18% when stretched, so d ln m/d ln V is 0.09. The net moment doesn't change.", "A slope of under 1 eV in the volume is within the method's error, so even its sign is unsure.", "The remaining notes are on the crystal's structure and ground state.", "The magnetic order is undecided, since the lowest states are too close to rank with confidence."]}, "run_times": {"this_property": ["r²SCAN+U relaxation in a fixed cell, 7 runs (28 atoms, 108 k-points, spin-polarised): from 50 s (3 steps) to 1.7 min (6 steps) on 16 vCPUs (AMD EPYC), summing to 9.3 min.", "r²SCAN+U single point with band energies, 3 runs (28 atoms, 108 k-points, spin-polarised): from 32 s (bands at 41 k-points) to 40 s (bands at 34 k-points) on 16 vCPUs (AMD EPYC), summing to 1.8 min.", "Together these used 3.0 vCPU-hours."]}}